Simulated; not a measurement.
{"formula": "La4Pd12Zn", "space_group": "Im-3m", "property": "orbital make-up of the electronic states", "method": {"name": "r²SCAN, with Löwdin's projections of the states", "program": "our DFT code", "known_error": "In our tests on 61 crystals, our DFT code and VASP agreed within 0.05 eV on a centre and 1 point on a share nine times in ten, but another choice of orbitals often changes a share by 10 to 60% of itself, and typically moves a centre by 0.1 eV, or by 0.3 for an early metal's d and 0.7 for a metal's p."}, "notes": ["Our DFT code projects the states on free atoms' orbitals, made orthogonal by Löwdin's method, and our own script averages over energy, so counts and shares are approximate.", "A shell's centre is the mean energy of the middle 80% of its filled states, over all its element's atoms, and its marks are the means around their 10% and 90% points. Its count includes its share of the bonds, so a formally empty shell has one too.", "In our tests against measurement (in arXiv:1505.05245 and arXiv:2007.11150), r²SCAN put the d states of Zn and Cd 1.6 to 3.2 eV too high.", "Energies are from the Fermi level, and states are counted down to −12 eV, or −17 for La 5d and Zn 3d. A shell may have gaps between its marks, so its centre is a mean and needn't be a level. Weight in a distant band can pull a mark far out, and the centre too.", "Densities of states are of both spins, and are converged to about 5%, except beside narrow peaks and in dips. Those at the Fermi level are averaged over about 0.1 eV, so beside a steep edge they take in its tail.", "The d shell of La is wide enough to take in part of the neighbours' states, so its weight in the filled states and at the Fermi level can be too high.", "The f shell of La is empty in the free atom, so its count is mixed in from other states, and its weight in the filled states and at the Fermi level depends much on the projection."], "caution": "Some of these results are doubtful; see the notes after them.", "structure": {"cell": {"a": 8.586}, "sites": [["La", "8c", 0.25, 0.25, 0.25], ["Pd", "12d", 0.25, 0, 0.5], ["Pd", "12e", 0.289, 0, 0], ["Zn", "2a", 0, 0, 0]], "relaxed_in": "r²SCAN", "starting_structure": "a guess, made by putting other elements into another crystal's structure, and relaxing or resizing it with learned potentials"}, "values": {"filled_shells": {"La 5d": {"electrons_per_atom": 2.1, "centre_eV": -3.16, "lower_mark_eV": -4.8, "upper_mark_eV": -0.8}, "La 4f": {"electrons_per_atom": 0.2, "centre_eV": -2.73, "lower_mark_eV": -4.2, "upper_mark_eV": -1.1}, "Pd 4d": {"electrons_per_atom": 9.3, "centre_eV": -3.08, "lower_mark_eV": -4.5, "upper_mark_eV": -1.7}, "Zn 3d": {"electrons_per_atom": 10.0, "centre_eV": -7.29, "lower_mark_eV": -7.4, "upper_mark_eV": -6.7}}, "states_at_the_fermi_level_per_eV_per_atom": 0.14, "mean_states_per_eV_per_atom_in_ranges_from_the_fermi_level": {"−1.5 to 0 eV": 0.44, "−0.3 to 0 eV": 0.17, "0 to 0.3 eV": 0.13, "0 to 1.5 eV": 0.42}, "shares_at_the_fermi_level_percent": {"La 5d": 29, "Pd 4d": 17, "La 4f": 3, "the rest": 50}, "states_at_the_fermi_level_per_eV_per_atom_of_its_element": {"La 5d": 0.17, "La 4f": 0.019, "Pd 4d": 0.033, "Zn 3d": 0.008}}, "ground_state": {"method": "r²SCAN", "program": "our DFT code", "energy_above_hull_meV_per_atom": 0, "magnetic_order": "none"}, "notes_on_the_results": {"notes": ["Within 1.5 eV of the Fermi level the density of states, per eV and atom and averaged over about 0.1 eV, is highest (1.25) at the lower end of that range. Within 1.5 eV of the Fermi level it is lowest (0.094) at +0.05 eV.", "The rest of the states lies in shells that aren't named, such as most elements' outer s, or in no orbital, as between the atoms. At the Fermi level it is so large that the named shells are a poor description. Most metals' empty p shells aren't projected on, so their neighbours' counts and shares take in part of that weight."]}, "run_times": {"this_property": ["Our DFT code, r²SCAN single point with density of states (17 atoms, 6×6×6 k-mesh, 11×11×11 k-mesh for the density of states): 25 s on 16 vCPUs (AMD EPYC)."]}}